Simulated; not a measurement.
{"formula": "Cs2CdGe3S8", "space_group": "P2_12_12_1", "property": "relaxed structure and ground state", "method": {"name": "revPBE", "program": "dft", "in_general": "The crystal is relaxed with density functional theory in a plane-wave PAW code, using revPBE, a GGA functional, with spin. DFT starts from a learned potential's guess (PET-MAD or PET-OMat) where that lies near the starting structure, and from the starting structure too where the guess goes far. A few collinear magnetic orders are tried wherever a moment survives, and the relaxation keeps the starting symmetry unless such an order lowers it. All this is at 0 K, for perfectly ordered crystals, without zero-point energy, spin–orbit coupling, a Hubbard U or long-range dispersion forces."}, "values": {"volume_Å3_per_atom": 35.45, "density_g_per_cm3": 2.85, "formation_energy_eV_per_atom": -0.698, "band_gap_eV": 2.39, "least_direct_gap_eV": 2.39, "magnetic_order": "none"}, "structure": {"cell": {"a": 7.712, "b": 14.571, "c": 17.666}, "sites": [["Cs", "4a", 0.2202, 0.2215, 0.3432], ["Cs", "4a", 0.2468, 0.1353, 0.9338], ["Cd", "4a", 0.0276, 0.9881, 0.6426], ["Ge", "4a", 0.0353, 0.5358, 0.3533], ["Ge", "4a", 0.2245, 0.5371, 0.6858], ["Ge", "4a", 0.2377, 0.5407, 0.0248], ["S", "4a", 0.0013, 0.0968, 0.7577], ["S", "4a", 0.0201, 0.442, 0.2471], ["S", "4a", 0.0099, 0.0888, 0.5209], ["S", "4a", 0.0239, 0.4318, 0.4529], ["S", "4a", 0.2052, 0.1191, 0.1439], ["S", "4a", 0.2027, 0.3909, 0.6385], ["S", "4a", 0.2368, 0.3932, 0.0705], ["S", "4a", 0.2336, 0.3761, 0.8545]], "relaxed_in": "revPBE", "starting_structure": "a measured one from the Crystallography Open Database", "before_relaxation": {"space_group": "P2_12_12_1", "cell": {"a": 7.419, "b": 12.51, "c": 17.084}, "sites": [["Cs", "4a", 0.231, 0.1928, 0.3487], ["Cs", "4a", 0.2479, 0.1322, 0.9452], ["Cd", "4a", 0.0298, 0.9992, 0.6518], ["Ge", "4a", 0.029, 0.5297, 0.3461], ["Ge", "4a", 0.2315, 0.5481, 0.6774], ["Ge", "4a", 0.239, 0.5552, 0.0172], ["S", "4a", 0.0041, 0.1182, 0.7701], ["S", "4a", 0.009, 0.4218, 0.2393], ["S", "4a", 0.0097, 0.1158, 0.5307], ["S", "4a", 0.0124, 0.4124, 0.448], ["S", "4a", 0.2104, 0.1294, 0.15], ["S", "4a", 0.2138, 0.3768, 0.6371], ["S", "4a", 0.2323, 0.3833, 0.056], ["S", "4a", 0.2336, 0.3716, 0.8437]]}}, "measured": ["Measured at an unlisted temperature: a = 7.419 Å, b = 12.510 Å and c = 17.084 Å (Morris et al., Chemistry of Materials, 2013; COD 4001809). The relaxed volume is 25.2% larger. In the measured cell, the relaxed fractional coordinates put the farthest atom 0.38 Å from its measured place. One Cd atom's 4 nearest S in the measured crystal lie at a mean of 2.52 Å, and in the relaxed one the same atoms lie at a mean of 2.59 Å. One Ge atom's 4 nearest S in the measured crystal lie at a mean of 2.22 Å, and in the relaxed one the same atoms lie at a mean of 2.27 Å. Either the calculation or the measurement may be at fault, since published coordinates are often much less sure than the cell."], "notes_on_the_results": {"notes": ["Relaxed Cs₂CdGe₃S₈: space group P2_12_12_1, 56 atoms in the primitive cell, 35.45 Å³ per atom, 2.85 g/cm³", "Neighbours: Cs1 has 8 S at 3.83 to 4.33 Å [2 more S at 4.75 to 4.84 Å]. Cs2 has 8 S at 3.68 to 4.14 Å [1 more S at 4.47 Å]. Cd has 4 S (3 at 2.59 and 1 at 2.61 Å) [CdS₄ tetrahedron, angles 104 to 115°]. Ge1, Ge2 and Ge3 have 4 S at 2.19 to 2.32 Å [GeS₄ tetrahedron, angles 96 to 118°]. S1 and S5 have 1 Ge at 2.19 to 2.22 Å, 1 Cd at 2.59 Å (Ge–S–Cd 100 to 110°) and 2 Cs at 3.68 to 3.86 Å. S2, S4, S6 and S7 have 2 Ge at 2.27 to 2.32 Å (84 to 106° apart) and 2 Cs at 3.80 to 4.33 Å. S3 has 1 Ge at 2.19 Å, 1 Cd at 2.61 Å (Ge–S–Cd 100°) and 3 Cs (1 at 4.03, 1 at 4.07 and 1 at 4.29 Å). S8 has 1 Ge at 2.20 Å, 1 Cd at 2.59 Å (Ge–S–Cd 105°) and 1 Cs at 3.78 Å. The shortest Ge–Ge distance is 3.07 Å and Cd–Ge 3.67 Å.", "DFT ends in this structure from a learned potential's guess, which lay near the starting structure.", "Formation energy: −0.698 eV per atom, from bcc Cs (space group Im-3m), hcp Cd (space group P6_3/mmc), Ge (space group Fd-3m) and orthorhombic S₈ (space group Fddd).", "Magnetism: no moments survive from a start with parallel spins.", "Band gap (revPBE): 2.39 eV, direct, at Γ."]}, "run_times": {"this_calculation": ["The learned potential PET-MAD, first guess at the structure, which DFT may not use (56 atoms): 31 s on 4 vCPUs (Intel Xeon).", "revPBE single point (56 atoms, 8 k-points, spin-polarised): 42 s on 16 vCPUs (Intel Xeon).", "revPBE relaxation, 3 runs (56 atoms): from 30 s (24 k-points, 2 steps) to 46 s (8 k-points, 10 steps) on 16 vCPUs (AMD EPYC), summing to 1.8 min.", "revPBE single point with band energies, 2 runs (56 atoms, 6 k-points): 18 s (bands at 5 k-points) and 64 s (bands at 30 k-points) on 16 vCPUs (AMD EPYC).", "Together these used 64 vCPU-minutes."]}}